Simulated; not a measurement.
{"formula": "Hf3NiIr2ZnAl2", "space_group": "Amm2", "property": "Bader charges", "method": {"name": "r²SCAN, with Bader's analysis of the density", "program": "our DFT code", "known_error": "In our tests on over 100 crystals, our DFT code's and VASP's mean charges of an element differed by 0.01 e in the median, and by about 0.3 e at most, in perchlorates, where our DFT code's match a calculation with all the electrons."}, "notes": ["A Bader charge is not an oxidation state: in a salt it's usually smaller, and in an alloy it also counts how the atoms share the space.", "Our own script averages the atoms' charges, and gives any maximum of the density on a bond between two like atoms of a non-metal or metalloid to those atoms.", "Electrons between the atoms, as in an electride, count as an atom's unless the density has a maximum there.", "The values leave out spin–orbit coupling."], "structure": {"cell": {"a": 3.317, "b": 12.338, "c": 7.186}, "sites": [["Hf", "2a", 0, 0, 0], ["Hf", "4d", 0, 0.196, 0.391], ["Ni", "2a", 0, 0, 0.5972], ["Ir", "4e", 0.5, 0.1701, 0.0889], ["Zn", "2b", 0.5, 0, 0.3379], ["Al", "4e", 0.5, 0.1242, 0.7202]], "relaxed_in": "r²SCAN", "starting_structure": "a calculated one from the Open Quantum Materials Database"}, "values": {"mean_charges_e": {"Hf": 1.69, "Ni": -2.37, "Ir": -2.72, "Zn": -0.19, "Al": 1.47}, "mean_basin_volumes_Å3": {"Hf": 13.3, "Ni": 21.8, "Ir": 26.7, "Zn": 14.7, "Al": 8.6}}, "ground_state": {"method": "r²SCAN", "program": "our DFT code", "energy_above_hull_meV_per_atom": 16, "magnetic_order": "none"}, "run_times": {"this_property": ["Our DFT code, r²SCAN single point with Bader charges (9 atoms, 600 k-points): 80 s on 4 vCPUs (AMD EPYC)."]}}